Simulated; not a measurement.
{"formula": "Ca5Ga2Sb6", "space_group": "Pbam", "property": "orbital make-up of the electronic states", "method": {"name": "r²SCAN+rVV10, with Löwdin's projections of the states", "program": "our DFT code", "known_error": "In our tests on 61 crystals, our DFT code and VASP agreed within 0.05 eV on a centre and 1 point on a share nine times in ten, but another choice of orbitals often changes a share by 10 to 60% of itself, and typically moves a centre by 0.1 eV, or by 0.3 for an early metal's d and 0.7 for a metal's p."}, "notes": ["Our DFT code projects the states on free atoms' orbitals, made orthogonal by Löwdin's method, and our own script averages over energy, so counts and shares are approximate.", "A shell's centre is the mean energy of the middle 80% of its filled states, over all its element's atoms, and its marks are the means around their 10% and 90% points. Its count includes its share of the bonds, so a formally empty shell has one too.", "Energies are from the valence-band top, and states are counted down to −17 eV. A shell may have gaps between its marks, so its centre is a mean and needn't be a level. Weight in a distant band can pull a mark far out, and the centre too.", "The shares of the highest filled and the lowest empty state are means over any states that are degenerate with them. Those within 0.3 eV can differ, since a flatter band nearby can outweigh that state.", "The rest of the states lies in shells that aren't named, such as most elements' outer s, or in no orbital, as between the atoms. Most metals' empty p shells aren't projected on, so their neighbours' counts and shares take in part of that weight.", "The empty d shell of Ca is projected on for the shares, and not for the counts.", "The d shell of Ca is wide enough to take in part of the neighbours' states, so its weight in the filled states can be too high.", "These states are calculated without spin–orbit coupling, which would split Sb 5p, and could mix or swap the make-up of the band edges.", "The remaining notes are on the crystal's structure and ground state.", "The ground state's band edges weren't searched for again with spin–orbit coupling, so its gap with that may be too wide. The ground state's two gaps alone don't show whether spin–orbit coupling has inverted the bands."], "caution": "The crystal's structure or ground state is in some doubt; see the notes after the results.", "values": {"filled_shells": {"Ga 4s": {"electrons_per_atom": 1.2, "centre_eV": -7.21, "lower_mark_eV": -10.6, "upper_mark_eV": -4.6}, "Ga 4p": {"electrons_per_atom": 2.2, "centre_eV": null, "lower_mark_eV": null, "upper_mark_eV": -1.8}, "Sb 5s": {"electrons_per_atom": 1.7, "centre_eV": -9.26, "lower_mark_eV": -10.8, "upper_mark_eV": -5.6}, "Sb 5p": {"electrons_per_atom": 4.2, "centre_eV": -2.36, "lower_mark_eV": -4.7, "upper_mark_eV": -1.0}}, "shares_within_0.3_eV_of_the_valence_band_top_percent": {"Sb 5p": 81, "Ca 3d": 15, "Ga 4p": 2, "the rest": 2}, "shares_within_0.3_eV_of_the_conduction_band_bottom_percent": {"Sb 5p": 33, "Ca 3d": 33, "Ga 4s": 13, "Ga 4p": 8, "Sb 5s": 6, "the rest": 7}, "shares_of_the_highest_filled_state_percent": {"Sb 5p": 87, "Ca 3d": 10, "Ga 4p": 2, "the rest": 2}, "shares_of_the_lowest_empty_state_percent": {"Ca 3d": 36, "Sb 5p": 30, "Ga 4s": 14, "Ga 4p": 7, "Sb 5s": 7, "the rest": 6}}, "structure": {"cell": {"a": 12.056, "b": 13.959, "c": 4.439}, "sites": [["Ca", "2a", 0, 0, 0], ["Ca", "4g", 0.0914, 0.2475, 0], ["Ca", "4g", 0.1726, 0.516, 0], ["Ga", "4h", 0.1704, 0.7113, 0.5], ["Sb", "4g", 0.1624, 0.8219, 0], ["Sb", "4h", 0.0242, 0.4002, 0.5], ["Sb", "4h", 0.1553, 0.0922, 0.5]], "relaxed_in": "r²SCAN+rVV10", "starting_structure": "a calculated one from the Materials Project"}, "ground_state": {"method": "r²SCAN+rVV10", "program": "our DFT code", "energy_above_hull_meV_per_atom": 0, "magnetic_order": "none"}, "notes_on_the_results": {"notes": ["Part of Ga 4p lies far down, among the s bands, which pull its lower mark down to −9.5 eV, and can pull its centre too, which comes out at −4.33 eV, so neither is given as a value.", "The remaining notes are on the crystal's structure and ground state.", "In r²SCAN+rVV10, a gap as narrow as this crystal's is often half the real one, or less."]}, "run_times": {"this_property": ["Our DFT code, r²SCAN+rVV10 single point with density of states, 2 runs (26 atoms, 63 k-points, 260-point k-mesh for the density of states): 99 s to 1.8 min each on 16 vCPUs (AMD EPYC).", "Of these, the runs added for the analysis of the shells (methods run: r²SCAN+rVV10) used 26 vCPU-minutes.", "Of these, the runs added for the analysis of the band edges (methods run: r²SCAN+rVV10) used 29 vCPU-minutes.", "A calculation may also rest on runs that weren't added for it."]}}